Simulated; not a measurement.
{"formula": "Mg4Mo2O9", "space_group": "C2/c", "property": "magnetic ordering temperature, exchange couplings and magnons", "method": {"name": "r²SCAN+U (U = 2.7 eV on Mo) fit to collinear orders' energies, with a classical Monte Carlo", "program": "The DFT code and UppASD 6.0.2", "known_error": "On oxides and fluorides with a U it was mostly too low, and came within a quarter of the measured ordering temperature for 7 of 9 in our first test but only 1 of 11 in a second, where it gave 0.1 to 2 times the measured one, and it was far too high for a ferromagnetic iodide."}, "notes": ["The couplings are from the energies of collinear orders, with the relaxed crystal held. 17 runs were made, in cells of up to 60 atoms. The k-meshes have 16 to 30 points.", "The Curie–Weiss temperature is much rougher than an ordering temperature, and can have the wrong sign where couplings compete.", "A coupling's neighbours are the number of such pairs that an atom of its first site has, on average.", "With the same couplings, quantum spins S would have mean-field and Curie–Weiss temperatures (S + 1)/S times as large as these classical ones.", "With a U the couplings and magnons may still be too strong. Classical spins order too low, which can hide that in the temperature.", "The remaining notes are on the crystal's structure and ground state.", "The gap in r²SCAN+U may be too narrow, but a U on Mo or W can also open a gap in a crystal that is really a metal.", "r²SCAN+U can choose the wrong magnetic order, or give one to a crystal that really has none.", "A U can give moments to a compound with one d electron that really has none, as it does the metal SrVO₃, and VO₂, whose ions really pair."], "caution": "The crystal's structure or ground state is in some doubt; see the notes after the results.", "structure": {"cell": {"a": 8.921, "b": 5.126, "c": 13.959, "beta": 90.92}, "sites": [["Mg", "8f", 0.1617, 0.0063, 0.4821], ["Mg", "8f", 0.1657, 0.0009, 0.6895], ["Mo", "8f", 0.0011, 0.4944, 0.644], ["O", "4e", 0, 0.7945, 0.25], ["O", "8f", 0.0233, 0.1686, 0.082], ["O", "8f", 0.1429, 0.3561, 0.2488], ["O", "8f", 0.1661, 0.3187, 0.5863], ["O", "8f", 0.1669, 0.3619, 0.9134]], "relaxed_in": "r²SCAN+U (U = 2.7 eV on Mo)", "starting_structure": "a calculated one from the Alexandria database"}, "values": {"curie_temperature_K": 18, "mean_field_temperature_K": 36, "curie_weiss_temperature_K": 36, "model_keeps_the_order": true, "magnon_bandwidth_meV": 34, "spin_wave_stiffness_meV_Å2": 36, "exchange_stiffness_pJ_per_m": 0.18, "mean_spins_with_what_they_induce_μB": {"Mo": 1.0}, "chief_couplings": [{"pair": "Mo–Mo", "distance_Å": 2.96, "neighbours": 1, "J_meV": 5.04}, {"pair": "Mo–Mo", "distance_Å": 4.02, "neighbours": 1, "J_meV": 2.45}, {"pair": "Mo–Mo", "distance_Å": 5.13, "neighbours": 2, "J_meV": 0.2}, {"pair": "Mo–Mo", "distance_Å": 5.14, "neighbours": 4, "J_meV": 0.13}, {"pair": "Mo–Mo", "distance_Å": 5.88, "neighbours": 2, "J_meV": 0.07}, {"pair": "Mo–Mo", "distance_Å": 5.92, "neighbours": 2, "J_meV": 0.09}, {"pair": "Mo–Mo", "distance_Å": 6.47, "neighbours": 1, "J_meV": 0.29}, {"pair": "Mo–Mo", "distance_Å": 6.47, "neighbours": 1, "J_meV": -0.14}, {"pair": "Mo–Mo", "distance_Å": 6.52, "neighbours": 1, "J_meV": 0.33}, {"pair": "Mo–Mo", "distance_Å": 6.98, "neighbours": 2, "J_meV": 0.09}]}, "ground_state": {"method": "r²SCAN+U", "program": "dft", "energy_above_hull_meV_per_atom": 41, "magnetic_order": "ferromagnetic"}, "notes_on_the_results": {"notes": ["They are fitted to E = −Σ J e·e over pairs of unit vectors, so a positive J favours parallel spins. There are 11 couplings, out to 7.0 Å, which take in those of longer bonds. The fit has no separate term for 4 bonds within that reach. The fit misses the energies by 0.03 meV per spin, where those energies span 8.5 meV per spin.", "All of one atom's couplings add up to: Mo +9.38 meV.", "In the model this order is stable against every small turn, so no spiral, canting or other order lies lower.", "The magnons are from linear spin-wave theory without anisotropy. Their stiffness is the geometric mean of three principal values that run from 16 to 100 meV Å².", "The remaining notes are on the crystal's structure and ground state.", "A U works against bonds between atoms of Mo or W, and favours moments in their place: in our tests with r²SCAN, it removed the pairs of MoO₂'s measured structure, and took the real La₂Mo₂O₇ from 9 to 67 meV per atom above the hull. Here such atoms have moments and lie near enough to bond, so those moments, the structure and any gap may be false, and the crystal may seem more stable than it is."]}, "run_times": {"this_property": ["r²SCAN+U single point, 17 runs (spin-polarised): from 8 s (30 atoms, 30 k-points) to 48 s (60 atoms, 16 k-points) on 16 vCPUs (AMD EPYC), summing to 6.8 min.", "UppASD, classical Heisenberg Monte Carlo temperature scan with the model's ground state and spin waves (4 spins and 34 couplings per cell, supercells of some thousands of spins): 25 s on 16 vCPUs (AMD EPYC).", "Together these used 1.9 vCPU-hours."]}}